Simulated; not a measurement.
{"formula": "La2InF2", "space_group": "I4/mmm", "property": "plasma frequency and Fermi velocity", "method": {"name": "r²SCAN", "program": "The DFT code and BoltzTraP2 26.3.1", "known_error": "In our tests on 28 metals, its plasma frequencies missed the measured ones by 13% in the median and were mostly too high, most of all in the magnets Fe and FeSn, at 1.7 and 2.6 times the measured."}, "notes": ["BoltzTraP2 interpolated the bands from 161 irreducible k-points. The sums over the Fermi surface are at 300 K, without spin–orbit coupling. The plasma frequency is Drude's, unscreened. All electrons are taken to have one mean free path λ, which isn't calculated. Correlations that make electrons heavier are left out."], "values": {"plasma_frequency_eV": 2.79, "rms_fermi_velocity_1e5_m_per_s": 4.08, "resistivity_times_mean_free_path_1e-16_ohm_m2": 29.4, "lowest_plasma_frequency_eV": 1.12, "highest_plasma_frequency_eV": 3.33, "resistivity_times_mean_free_path_along_best_axis_1e-16_ohm_m2": 21.9, "resistivity_times_mean_free_path_along_worst_axis_1e-16_ohm_m2": 92.2}, "structure": {"cell": {"a": 3.966, "c": 14.385}, "sites": [["La", "4e", 0, 0, 0.3614], ["In", "2a", 0, 0, 0], ["F", "4d", 0, 0.5, 0.25]], "relaxed_in": "r²SCAN", "starting_structure": "a calculated one from the Alexandria database"}, "ground_state": {"method": "r²SCAN", "program": "dft", "energy_above_hull_meV_per_atom": 28, "magnetic_order": "none"}, "notes_on_the_results": {"notes": ["The plasma frequency is 3.33 eV in the ab plane and 1.12 along c, with a root mean square of 2.79. On their own k-mesh, these sums have 0.41 states per eV and atom at the Fermi level.", "The resistivity times λ is 21.9 × 10⁻¹⁶ Ω m² in the ab plane and 92.2 along c, with a harmonic mean of 29.4."]}, "run_times": {"this_property": ["r²SCAN single point with band energies, 3 runs (5 atoms, 400 k-points): from 9 s (bands at 161 k-points) to 13 s (bands at 87 k-points) on 4 vCPUs, summing to 34 s.", "BoltzTraP2, band interpolation and Boltzmann transport, 2 runs (5 atoms, 2 bands): 3 s (87 irreducible k-points) and 4 s (161 irreducible k-points) on 4 vCPUs (Intel Xeon).", "Together these used 2.7 vCPU-minutes."]}}